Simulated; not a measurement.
{"material": "amorphous SiO₂/largely crystalline HfO₂ with an oxide layer of 50% Bi and 50% Ca", "family": "dipole layers between amorphous silica and largely crystalline hafnia", "design": {"dopant": "Ca", "codopant": "Bi", "share": 50}, "added_cations_1e14_per_cm2": {"Bi": 3.63, "Ca": 3.63}, "method": "Learned potentials made this structure. NEP89 quenched the two films, and PET-MAD relaxed them, and then, with every mass set to 25 u, melted the middle of the stack at 5000 K, held it at 3200 K for 4.5 ps, cooled it to 1400 K in 9 ps and then to 100 K, and relaxed it. r²SCAN at 500 eV (PAW, Γ point, dipole correction) then relaxed it for up to 12 steps, towards 0.12 eV/Å. Atoms tagged 0 stayed where the potentials put them, and those tagged 2 moved as one body. The undoped stacks' and crystalline oxides' values were calculated beforehand in the DFT code, with the same PAW files. A threshold shift is the vacuum step of a blank, which is the same stack with a layer of HfO₂, less this stack's.", "check_against_measurements": "This method missed its check: for six elements, differences between mean shifts were 0.32 V off, where 0.25 was allowed and predicting no change gives 0.44. That supports a large change's direction, and not its size. The other quantities are unchecked. No measured shift was compared for Bi. No measured shift was compared for Ca.", "limits": "There is no silicon channel, gate metal or fixed charge, and the layer was put at the interface by hand. The potentials have no explicit long-range electrostatics. PET-MAD's energies favour large dipoles more than r²SCAN's do, so it probably exaggerates differences between layers. The slab's free faces can set its gap. The melt's height is fixed by an assumed volume for each oxide, which the added thickness mostly repeats.", "note": "This is one small glass. Its step scatters from glass to glass by 0.6 to 1.2 V, depending on the layer, so only the mean of many is a prediction. A state's shares are as the DFT code divides it among the atoms, and another division would give other shares.", "zero_of_the_shifts": "The blank only adds HfO₂ to HfO₂, which should shift nothing, yet its vacuum step lies 0.26 ± 0.05 V from that of the stack with no layer, for an unknown cause. So the zero of these shifts is unsure by about that much, and those from the blank were mostly more negative than the measured ones.", "threshold_shift_of_all_cells_V": {"mean": -0.897, "standard_error": 0.081, "cells": 127, "mean_from_the_stack_with_no_layer": -0.626}, "r2SCAN": {"vacuum_step_hafnia_less_silica_eV": -0.628, "slab_gap_eV": 3.789, "highest_filled_state_shares": {"O": 0.85, "Si": 0.01, "Hf": 0.02, "Bi": 0.11, "Ca": 0.01}, "lowest_empty_state_shares": {"O": 0.48, "Si": 0.02, "Hf": 0.03, "Bi": 0.42, "Ca": 0.04}, "threshold_shift_V": -0.139, "largest_force_left_eV_per_angstrom": 0.08, "dopants": {"Bi": {"effective_coordination_number": 3.21, "oxygen_bond_angstrom": 2.147, "share_of_its_oxygens_on_Si": 0.54, "share_of_its_oxygens_on_Hf": 0.38}, "Ca": {"effective_coordination_number": 4.95, "oxygen_bond_angstrom": 2.372, "share_of_its_oxygens_on_Si": 0.22, "share_of_its_oxygens_on_Hf": 0.72}}, "Si_O_Si_bridges": 44, "oxygens_on_one_Si": 8, "O_O_bonds": 0}, "structure_from_the_learned_potentials": {"cell_angstrom": [10.5, 10.5, 29.0], "elements": "O Si Si O O Si Si O O Si O O O O O O Si Si O O O O O Si O O O O O Si O O Si Si Si O O O O O Si O Si O O Si O Si O O O O O O Si Si Si O Si O Si O O O O O Si Si Si O O O O O Hf O O O O O Hf O Hf O Hf O O O O Hf O O O O O Hf O Hf Hf O Hf O O Hf Hf O O O O Hf O O Hf O O Hf Hf O Hf Hf O Hf Hf O O O Hf O O O O Hf O Hf O O Hf Hf O O O O O O Bi O O O O O Bi O Ca Ca O O O Ca Bi Bi Ca O", "tags": "100010010110110111110011000011111010011100101100100110011100101100100111222212212121221211222221122221211212112212211212111111212112211222111111111111111111111111", "positions_angstrom": [[1.89, 2.566, 10.592], [0.858, 0.258, 6.476], [0.683, 7.931, 6.128], [0.767, 7.976, 7.758], [10.417, 1.865, 12.196], [5.648, 7.048, 6.383], [1.409, 3.101, 6.541], [7.629, 5.695, 12.007], [6.904, 7.275, 5.33], [1.318, 2.658, 12.076], [1.867, 8.764, 14.419], [8.52, 2.298, 8.004], [4.539, 1.476, 11.561], [4.272, 0.205, 13.906], [2.857, 6.079, 7.848], [9.365, 5.81, 14.098], [3.517, 8.64, 10.441], [4.815, 0.98, 10.052], [8.376, 7.946, 11.044], [2.006, 8.848, 9.927], [10.346, 3.455, 6.283], [1.143, 9.414, 5.594], [2.398, 2.003, 13.1], [8.488, 9.336, 10.245], [4.306, 6.373, 5.727], [8.108, 4.556, 6.782], [7.948, 8.412, 7.415], [8.141, 2.042, 5.53], [8.541, 0.021, 11.34], [7.504, 2.512, 9.305], [10.066, 6.003, 11.253], [4.026, 7.145, 9.946], [7.817, 5.844, 13.658], [8.178, 8.204, 5.794], [3.993, 1.553, 13.103], [1.36, 10.481, 7.999], [1.685, 6.778, 5.6], [3.79, 1.706, 9.032], [7.06, 9.416, 9.423], [3.336, 8.739, 12.035], [8.206, 0.493, 6.084], [6.148, 6.028, 7.531], [8.825, 1.527, 11.89], [6.993, 0.261, 7.179], [4.143, 7.418, 14.008], [2.726, 7.957, 13.368], [1.627, 2.932, 8.128], [8.802, 3.104, 6.607], [9.915, 9.405, 9.473], [5.395, 8.51, 7.112], [6.852, 3.969, 9.033], [8.389, 2.525, 10.666], [8.105, 1.678, 13.313], [9.749, 0.4, 6.598], [2.838, 5.842, 6.254], [2.756, 2.914, 9.288], [8.552, 6.353, 10.83], [6.999, 4.592, 14.361], [6.639, 9.308, 7.847], [1.596, 1.596, 5.908], [1.062, 5.71, 11.724], [2.412, 4.269, 5.968], [7.077, 7.17, 14.217], [6.296, 1.446, 9.572], [9.667, 7.594, 5.605], [8.064, 9.692, 5.089], [3.154, 5.844, 9.404], [0.899, 9.18, 8.849], [7.376, 5.182, 8.099], [8.254, 5.994, 9.253], [1.153, 4.241, 12.442], [3.654, 4.284, 9.477], [4.56, 6.532, 22.099], [4.23, 8.282, 23.91], [3.082, 10.032, 23.484], [7.039, 4.782, 23.864], [8.483, 4.778, 20.047], [9.483, 8.285, 23.908], [7.082, 10.036, 21.905], [8.431, 1.256, 19.609], [0.418, 1.283, 22.378], [0.605, 2.827, 18.323], [5.674, 4.782, 22.386], [5.896, 8.262, 20.258], [3.084, 3.032, 23.482], [1.787, 4.788, 23.86], [0.334, 1.562, 16.007], [7.088, 6.526, 21.903], [5.88, 4.853, 20.064], [7.255, 10.056, 19.707], [4.558, 3.032, 22.091], [4.556, 10.035, 22.1], [9.809, 6.536, 22.095], [1.785, 1.283, 23.85], [9.482, 4.788, 23.911], [1.884, 10.006, 19.704], [3.153, 8.332, 20.218], [8.338, 6.533, 23.488], [5.673, 1.285, 22.389], [9.48, 1.278, 23.906], [8.336, 3.034, 23.493], [0.702, 1.184, 20.34], [1.832, 3.036, 21.898], [1.833, 2.818, 19.849], [4.831, 4.844, 18.173], [7.088, 3.033, 21.906], [3.766, 1.46, 16.702], [9.808, 3.037, 22.102], [0.471, 10.109, 18.166], [9.499, 1.219, 17.76], [9.802, 10.033, 22.089], [7.041, 8.282, 23.856], [9.942, 4.771, 18.437], [1.832, 10.03, 21.897], [1.837, 6.532, 21.898], [7.352, 3.036, 19.685], [7.33, 6.508, 19.738], [4.227, 1.287, 23.91], [4.521, 8.266, 18.744], [3.084, 6.532, 23.486], [3.498, 6.364, 18.608], [4.615, 1.369, 18.486], [1.917, 6.682, 19.807], [5.969, 6.759, 18.061], [0.908, 4.786, 20.138], [8.4, 9.818, 17.943], [0.423, 4.787, 22.383], [6.118, 9.439, 15.417], [1.789, 8.285, 23.855], [4.506, 9.856, 9.957], [0.153, 4.702, 16.494], [8.336, 10.032, 23.486], [7.038, 1.287, 23.865], [9.824, 8.311, 18.41], [0.613, 8.322, 20.19], [4.229, 4.778, 23.905], [0.422, 8.286, 22.38], [5.67, 8.284, 22.386], [8.403, 8.289, 19.941], [4.378, 4.658, 16.208], [3.32, 3.561, 18.662], [3.141, 1.17, 19.789], [8.641, 6.454, 18.148], [5.904, 2.979, 18.175], [0.375, 6.573, 15.418], [8.657, 3.229, 18.051], [9.73, 8.045, 16.333], [5.67, 10.07, 18.361], [4.808, 2.687, 13.943], [3.085, 9.519, 18.019], [9.219, 2.68, 14.965], [8.127, 1.436, 16.218], [2.102, 10.299, 16.055], [2.077, 3.167, 16.566], [1.774, 6.717, 12.78], [0.686, 6.67, 18.259], [5.964, 1.341, 20.252], [7.429, 7.97, 16.383], [4.896, 4.814, 14.202], [5.735, 8.844, 13.525], [5.874, 1.152, 15.47], [1.837, 5.804, 10.316]]}, "structure_after_r2SCAN": {"cell_angstrom": [10.5, 10.5, 29.0], "elements": "O Si Si O O Si Si O O Si O O O O O O Si Si O O O O O Si O O O O O Si O O Si Si Si O O O O O Si O Si O O Si O Si O O O O O O Si Si Si O Si O Si O O O O O Si Si Si O O O O O Hf O O O O O Hf O Hf O Hf O O O O Hf O O O O O Hf O Hf Hf O Hf O O Hf Hf O O O O Hf O O Hf O O Hf Hf O Hf Hf O Hf Hf O O O Hf O O O O Hf O Hf O O Hf Hf O O O O O O Bi O O O O O Bi O Ca Ca O O O Ca Bi Bi Ca O", "tags": "100010010110110111110011000011111010011100101100100110011100101100100111222212212121221211222221122221211212112212211212111111212112211222111111111111111111111111", "positions_angstrom": [[1.944, 2.539, 10.575], [0.858, 0.258, 6.476], [0.683, 7.931, 6.128], [0.767, 7.976, 7.758], [10.446, 1.781, 12.127], [5.648, 7.048, 6.383], [1.409, 3.101, 6.541], [7.641, 5.604, 11.913], [6.904, 7.275, 5.33], [1.327, 2.605, 12.043], [1.795, 8.734, 14.316], [8.52, 2.298, 8.004], [4.511, 1.472, 11.497], [4.285, 0.14, 13.799], [2.857, 6.079, 7.848], [9.372, 5.861, 13.964], [3.528, 8.608, 10.404], [4.815, 0.959, 10.005], [8.376, 7.91, 11.034], [2.02, 8.81, 9.894], [10.346, 3.455, 6.283], [1.143, 9.414, 5.594], [2.41, 1.978, 13.083], [8.491, 9.306, 10.245], [4.306, 6.373, 5.727], [8.108, 4.556, 6.782], [7.948, 8.412, 7.415], [8.141, 2.042, 5.53], [8.526, -0.008, 11.326], [7.504, 2.511, 9.3], [10.088, 5.974, 11.168], [4.047, 7.11, 9.927], [7.825, 5.766, 13.562], [8.178, 8.204, 5.794], [4.002, 1.514, 13.049], [1.36, 10.481, 7.999], [1.685, 6.778, 5.6], [3.804, 1.678, 8.965], [7.062, 9.394, 9.42], [3.325, 8.694, 11.992], [8.206, 0.493, 6.084], [6.148, 6.028, 7.531], [8.843, 1.495, 11.846], [6.993, 0.261, 7.179], [4.1, 7.381, 13.971], [2.697, 7.915, 13.316], [1.627, 2.932, 8.128], [8.802, 3.104, 6.607], [9.923, 9.392, 9.481], [5.395, 8.51, 7.112], [6.852, 3.969, 9.033], [8.418, 2.505, 10.633], [8.095, 1.686, 13.238], [9.749, 0.4, 6.598], [2.838, 5.842, 6.254], [2.784, 2.89, 9.26], [8.57, 6.324, 10.788], [7.068, 4.477, 14.275], [6.639, 9.308, 7.847], [1.596, 1.596, 5.908], [1.059, 5.65, 11.69], [2.412, 4.269, 5.968], [6.951, 7.016, 14.101], [6.303, 1.434, 9.556], [9.667, 7.594, 5.605], [8.064, 9.692, 5.089], [3.179, 5.807, 9.391], [0.899, 9.18, 8.849], [7.376, 5.182, 8.099], [8.274, 6.0, 9.208], [1.111, 4.181, 12.41], [3.7, 4.252, 9.428], [4.429, 6.491, 21.903], [4.099, 8.24, 23.714], [2.951, 9.991, 23.288], [6.908, 4.741, 23.667], [8.36, 4.747, 19.871], [9.352, 8.244, 23.711], [6.951, 9.994, 21.708], [8.3, 1.222, 19.435], [0.287, 1.241, 22.181], [0.491, 2.792, 18.14], [5.544, 4.74, 22.189], [5.765, 8.223, 20.056], [2.954, 2.99, 23.285], [1.656, 4.746, 23.664], [0.249, 1.54, 15.846], [6.957, 6.485, 21.706], [5.76, 4.794, 19.875], [7.118, 10.02, 19.515], [4.427, 2.991, 21.895], [4.425, 9.994, 21.903], [9.678, 6.494, 21.898], [1.654, 1.241, 23.654], [9.351, 4.746, 23.714], [1.768, 9.966, 19.516], [3.029, 8.292, 20.032], [8.207, 6.491, 23.291], [5.542, 1.243, 22.192], [9.349, 1.237, 23.709], [8.205, 2.992, 23.296], [0.571, 1.144, 20.134], [1.701, 2.995, 21.701], [1.714, 2.773, 19.661], [4.73, 4.794, 17.992], [6.957, 2.991, 21.71], [3.631, 1.415, 16.538], [9.677, 2.995, 21.906], [0.362, 10.079, 17.973], [9.409, 1.183, 17.62], [9.671, 9.991, 21.893], [6.91, 8.241, 23.66], [9.817, 4.73, 18.27], [1.701, 9.988, 21.7], [1.706, 6.49, 21.701], [7.226, 3.002, 19.503], [7.205, 6.472, 19.561], [4.096, 1.245, 23.713], [4.39, 8.209, 18.556], [2.953, 6.49, 23.289], [3.395, 6.296, 18.468], [4.485, 1.349, 18.314], [1.793, 6.647, 19.614], [5.858, 6.697, 17.882], [0.783, 4.756, 19.935], [8.291, 9.783, 17.785], [0.292, 4.745, 22.186], [6.15, 9.369, 15.27], [1.658, 8.243, 23.658], [4.505, 9.833, 9.916], [0.016, 4.652, 16.329], [8.205, 9.99, 23.29], [6.908, 1.245, 23.668], [9.697, 8.287, 18.244], [0.485, 8.282, 19.99], [4.098, 4.737, 23.708], [0.291, 8.244, 22.183], [5.54, 8.242, 22.189], [8.272, 8.246, 19.766], [4.304, 4.63, 16.016], [3.219, 3.505, 18.478], [3.009, 1.126, 19.605], [8.536, 6.424, 17.976], [5.799, 2.933, 17.968], [0.357, 6.565, 15.365], [8.539, 3.206, 17.887], [9.625, 8.02, 16.166], [5.535, 10.046, 18.167], [4.847, 2.632, 13.871], [2.951, 9.453, 17.832], [9.15, 2.714, 14.872], [8.065, 1.415, 16.081], [1.944, 10.287, 15.92], [1.976, 3.119, 16.382], [1.769, 6.654, 12.74], [0.598, 6.648, 18.034], [5.833, 1.308, 20.057], [7.341, 7.817, 16.24], [4.959, 4.761, 14.056], [5.698, 8.769, 13.407], [5.855, 1.057, 15.407], [1.874, 5.721, 10.307]]}, "run_times": ["melt and quench of 2 cells with the learned potential PET-MAD, 64 runs (162 atoms): 3,067 to 6,773 s each on 4 vCPUs (AMD EPYC, Intel Xeon).", "r²SCAN relaxation, 128 runs (162 atoms): 112 to 903 s each on 16 vCPUs (AMD EPYC, Intel Xeon).", "HSE06 single point, 4 runs (162 atoms): 463 to 796 s each on 16 vCPUs (AMD EPYC)."]}